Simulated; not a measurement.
{"formula": "RuOF3", "space_group": "P2_12_12_1", "property": "piezoelectric response", "method": {"name": "r²SCAN, from the Berry phases and stresses of strained cells, the Born charges and the vibrations at Γ, at 0 K, with those charges from Berry phases, and with the electronic permittivity in HSE06, in its magnetic order", "program": "dft", "known_error": "In our tests of r²SCAN on three crystals like wurtzite, d₃₃ was 2 to 20% from the measured one, and a soft crystal's coefficients, or those whose electrons' and atoms' parts largely cancel, can be much further off; none of those tests was on a magnet."}, "notes": ["Perturbation theory here doesn't take r²SCAN with spin, so the electronic permittivity, on which k² and g rest in part, is HSE06's. In our tests HSE06's electronic permittivity was 5% below the measured one in MnO, and 7 to 25% below PBEsol+U's in four oxides.", "The coefficients are the independent ones of one domain, in Voigt's notation, with x along a and y in the plane of a and b. e is for a held strain, and d for a free crystal. Both change sign in the inverted crystal.", "The remaining notes are on the crystal's structure and ground state.", "r²SCAN can choose the wrong magnetic order, or give one to a crystal that really has none."], "caution": "Some of these results are doubtful; see the notes after them.", "structure": {"cell": {"a": 4.95, "b": 5.409, "c": 8.999}, "sites": [["Ru", "4a", 0.1444, 0.1319, 0.1419], ["O", "4a", 0.0161, 0.4042, 0.2432], ["F", "4a", 0.0351, 0.8699, 0.7439], ["F", "4a", 0.18, 0.6361, 0.4956], ["F", "4a", 0.2221, 0.1111, 0.5179]], "relaxed_in": "r²SCAN", "starting_structure": "a guess, made by putting other elements into another crystal's structure, and relaxing or resizing it with learned potentials"}, "values": {"largest_longitudinal_e_C_per_m2": 0.15, "largest_longitudinal_d_pC_per_N": 1.7, "largest_shear_d_pC_per_N": 4.1, "size_of_hydrostatic_d_pC_per_N": 0.0, "largest_longitudinal_g_mV_m_per_N": 20.6, "largest_thickness_coupling_k2_percent": 0.3, "largest_shear_thickness_coupling_k2_percent": 0.6, "largest_clamped_film_e31f_C_per_m2": 0.23, "largest_harvesting_figure_GPa": 0.4, "e_C_per_m2": {"e14": 0.09, "e25": 0.23, "e36": 0.09}, "d_pC_per_N": {"d14": 2.0, "d25": 4.1, "d36": 2.5}, "elastic_constants_GPa": {"C11": 43.7, "C12": 23.8, "C13": 8.0, "C22": 132, "C23": 36.2, "C33": 85.8, "C44": 44.5, "C55": 54.6, "C66": 35.2}}, "ground_state": {"method": "r²SCAN", "program": "dft", "energy_above_hull_meV_per_atom": 0, "magnetic_order": "antiferromagnetic"}, "notes_on_the_results": {"notes": ["For one entry of the Born tensor of the site Ru, r²SCAN gives 6.25 e and HSE06 gives 8.62 e. So large a difference is rare in our runs, and either calculation's Born charges may be far off, as may any figure that rests on them.", "The longitudinal e is largest in size along (x, y, z) = (0.58, 0.58, 0.58), at +0.15 C/m². Of that, −0.05 comes from the electrons with the atoms held, and +0.20 from the atoms' shifts.", "A plate's most nearly longitudinal thickness vibration has a coupling k² of up to 0.3%, with the plate's normal along (x, y, z) = (0.72, 0.46, 0.51). Along it, the static permittivity with the cell held is 8.4, and the stiffness against stretching is 91 GPa. A shear thickness vibration's k² is up to 0.6%, with the normal along (x, y, z) = (0.76, 0.65, 0.00). Its motion is along (x, y, z) = (0.00, 0.00, 1.00), with an e of 0.15 C/m² in size and a stiffness at zero field of 50.3 GPa. The static permittivity along that normal is 9.6.", "In a film that its substrate holds in the plane, the transverse coefficient e₃₁,f, which is the charge on its faces for a stretch in the plane, is up to 0.23 C/m² in size, with the film's normal along b. With that normal, e₃₁,f is −0.23 C/m² for a stretch along (x, y, z) = (0.71, 0.00, −0.71), against +0.23 for one across that. Of the −0.23, +0.15 comes from the electrons with the atoms held, and −0.38 from the atoms' shifts, to which the vibration at 675 cm⁻¹ (80% F and 20% Ru, by kinetic energy) gives −0.25. The harvesting figure e₃₁,f²/ε is up to 0.40 GPa, with the normal along b, where the film's relative permittivity is 14.4.", "In size, the largest longitudinal d is 1.7 pC/N, along (x, y, z) = (0.58, 0.58, 0.58). The largest voltage coefficient g of a plate with electrodes on its faces, which is d over the free crystal's permittivity, both along its normal, is 20.6 mV m/N, along (x, y, z) = (0.64, 0.48, 0.59). The largest shear coefficient of any cut is 4.1 pC/N in size, with the field along b, and the shear in the plane normal to the field. The crystal isn't polar, so an equal pressure on all sides gives no polarisation.", "For comparison, the crystal was relaxed again and calculated wholly in PBEsol, with a U of 3.5 eV on Ru. Its volume there is 3.8% larger. Its gap on the k-mesh is then 1.16 eV. That gives a largest longitudinal e of 0.13 C/m² and d of 1.7 pC/N. That relaxation, and any run in PBEsol with phonons or Berry phases, count in this record's times, but not in its values.", "The remaining notes are on the crystal's structure and ground state.", "Without a U, the gap in r²SCAN of a compound with moments on an open d shell can be several times too narrow.", "The ground state leaves out spin–orbit coupling, which is strong on Ru, and can change or remove the moments, and with them the order and any gap."]}, "run_times": {"this_property": ["r²SCAN finite-difference Γ-point phonons with their ground state (20 atoms, 100 k-points, spin-polarised): 12 min on 16 vCPUs (AMD EPYC).", "r²SCAN single point with Berry-phase polarisation, 38 runs (20 atoms, spin-polarised): from 18 s (168 k-points) to 83 s (280 k-points) on 16 vCPUs (AMD EPYC), summing to 32 min.", "HSE06 single point (20 atoms, 36 k-points, spin-polarised): 62 s on 16 vCPUs (AMD EPYC).", "HSE06 DFPT permittivity and Born charges with their ground state (20 atoms, 36 k-points, further k-points of its own for the field's response, spin-polarised): 11 min on 32 vCPUs (AMD EPYC).", "PBEsol+U single point (20 atoms, 48 k-points, spin-polarised): 20 s on 4 vCPUs (AMD EPYC).", "PBEsol+U single point (20 atoms, 150 k-points, spin-polarised): 20 s on 16 vCPUs (AMD EPYC).", "PBEsol+U relaxation (20 atoms, 48 k-points, spin-polarised, 9 steps): 27 s on 16 vCPUs (AMD EPYC).", "PBEsol+U single point with band energies, 2 runs (20 atoms, 150 k-points, spin-polarised): 25 s (bands at 42 k-points) and 35 s (bands at 95 k-points) on 16 vCPUs (AMD EPYC).", "PBEsol+U DFPT Γ-point phonons, permittivity and Born charges with their ground state (20 atoms, 90 k-points, further k-points of its own for the field's response, spin-polarised): 3.3 min on 16 vCPUs (AMD EPYC).", "PBEsol+U single point with Berry-phase polarisation, 7 runs (20 atoms, 168 k-points, spin-polarised): 21 to 32 s each on 16 vCPUs (AMD EPYC), summing to 2.9 min.", "Together these used 20 vCPU-hours."]}}